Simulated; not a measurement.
{"property": "capture of carriers at a defect's level", "host": "monoclinic HfO₂", "formula": "HfO2", "space_group": "P2_1/c", "defect": "Al on a site of Hf next to W on a site of Hf", "symbol": "Al_Hf–W_Hf", "level": "(+2/+1)", "method": "Every value is calculated by DFT, and not measured, in our plane-wave PAW DFT code. Each is under its method's name: the screened hybrid HSE06; DD-r²SCAN, which is r²SCAN with a share of 1/ε∞ = 0.22 of unscreened exact exchange; the middle-range hybrid HISS; or plain r²SCAN, whose gap is too narrow. The cell has 144 sites, on r²SCAN's lattice, with one mean-value k-point and smooth cutoffs centred on 510 eV (HSE06 and HISS) and 540 eV (DD-r²SCAN and r²SCAN). Each charge's start came from a search of many sites, shapes and spins in r²SCAN and HSE06, on an earlier build. HSE06 relaxed those starts. To find two states that a downhill path joins, one charge's structure is then given the other charge and relaxed. Each method relaxed both states at those spins, and followed each along the line through the minima, with closed shells kept unpolarised. Lower electronic states were searched for at both minima's structures, and not at the other points. The points take a looser SCF tolerance than the default, which moved a test's energy by under 0.2 meV. Where the carrier leaves its orbital on the defect, the difference of the two curves is extended as a straight line. Levels have Kumagai and Oba's correction (Phys. Rev. B 89, 195205), and count from that method's own band edges. The ions beyond the cell are added, as a second vibration that a point charge displaces, to the relaxation energies, Huang–Rhys factors, light, barriers and cross-sections. Cross-sections follow Alkauskas, Yan and Van de Walle (Phys. Rev. B 90, 075202), on each method's anharmonic curves. All take HSE06's electron–phonon coupling with the bands within 26 meV of the edge, uncorrected for the cell's charge, and a point charge's Sommerfeld factor at HSE06's harmonic mean mass. That analysis is by our own code. There is no spin–orbit coupling, dispersion term, vibrational entropy or narrowing of the gap by vibrations.", "lab_check": {"result": "This kind missed most of the marks that were set before it was compared with measurements. Only its levels passed. The figures are HSE06's, mostly for Si, Ge and GaN, and no gate oxide or silicon nitride was checked.", "levels": "Passed in HSE06 and DD-r²SCAN, and missed in the other two. 55 of 57 were found, and missed by 0.13 eV on average (10% of the gap), and by up to 0.67. DD-r²SCAN's missed by 0.13, HISS's by 0.18 and r²SCAN's by 0.28. Differences within a host missed by 0.14 eV, which is 90% of their mean size, though those over 0.2 eV had the right sign in 93% of pairs. The only three in oxides (Ga₂O₃ and ZnO) were all about 0.4 eV too shallow (34 to 71% of their depth). HSE06's gaps of GaN and AlN are 8% too narrow, and the other hybrids' 5 to 16% too wide. Oxides' gaps may be further off.", "relaxation_energies": "Missed. 20 were too large by 0.17 eV on average (53% of the measured mean), as an offset and not a factor, and the other hybrids' were larger still. In GaN about 0.07 eV of that comes from how the measured ones are defined. Changes within a host were good to 28%, and those over 0.1 eV had the right sign in 96% of pairs. Ten phonon energies were 37% too low, largely as they leave out the ions beyond the cell.", "light": "Missed. All 16 energies were too low, by 0.45 eV on average (17%; DD-r²SCAN's missed by 12% and HISS's by 11%) and by up to 1.3 in ZnO, though changes over 0.2 eV within a host all had the right sign. Ten widths in GaN were within 11% on average, but their order was unreliable.", "cross_sections": "Missed badly. 30 of 44 got a value. The 16 that release under three times their relaxation energy were off by a median factor of 10, and by up to 10⁵. The other 14 were off by a median factor of about 6,000, and by up to 10¹⁰ or more, nearly all too low, as were all 7 at attractive centres.", "barriers": "Missed. The cross-sections' own had a value for only 11, which missed by 0.02 eV on average, or as much as their size. Of the 16 classical barriers on the curves, 8 were under 0.1 eV, and the rest were 0.12 to 2.3 eV. So a high barrier or a small cross-section here doesn't show that the real capture is slow."}, "known_error": "A random sample, of 69 levels of 25 defects, was repeated in HSE06 in a cell about twice as large, at one k-point. In gaps over 2 eV the levels moved by 0.3% of the gap on average, the relaxation energies by 1.5% of their mean and the barriers by 5% of theirs. In narrower gaps those were 1.3%, 7% and 27%, the last mostly in a few cases. Cross-sections typically moved under twofold, but at worst by over 10⁵ (in Ge). By the later, fuller set of those repeats, about one in nine distances between the minima, and one in seven Huang–Rhys factors, moved by 10% or more. Searching 26 crossings in all coordinates changed their barriers by about 20% of their mean, and lowered 5 by over 0.1 eV. In a small cell, VASP's HSE06 repeated 172 sums of the two relaxation energies to 0.3% of their mean in the wider gaps, and to 0.5% in the narrower. In one more it ended in another electronic state, and was 55% higher. A barrier that rests on an extended curve is rough. Searching 61 defects again, with three times the random moves, found a lower state at 7 of their 183 stable charges (4%).", "definitions": "Q is the mass-weighted distance along the straight line from the higher charge's minimum (x = 0) to the lower's (x = 1). A charge's relaxation energy is its energy at the other's structure above its own minimum. Its phonon energy is from the cell's curvature along Q about that minimum, and its Huang–Rhys factor counts the phonons in its relaxation. A barrier on the curves is the least classical energy at which the two states meet, with the carrier at its band's edge. Tunnelling or a crossing off the line can make a real activation energy far lower, and a repulsive centre's field adds to it. Marcus's is (released − λ)²/4λ, for the mean relaxation energy λ, where the two are within twofold. A capture is inverted if it releases more than the final charge's relaxation energy. Light's energies are vertical ones, between the level and that band's edge. They're given where they lie in the gap and both charges keep the carrier on the defect, and don't show that it glows. A width is at half height, for a Gaussian. It takes one vibration along the line for all those in the cell, and so is narrower than they would give wherever soft and stiff ones both take part. A cross-section is for direct capture by many phonons alone, into one final structure, and is the coefficient over √(3kT/m), with the density-of-states mass. It leaves out capture through excited or hydrogen-like states, other vibrations, Auger capture and light, so a real one can be far larger. The carrier is taken to be in its band, though many oxides trap holes by themselves. A host's atom between the sites, with an empty site beside it, has sometimes just swung aside by about 1 Å, with its bonds whole. A small v is a vacancy.", "notes_with_values_in_HSE06_unless_they_name_another_method": ["In this host HSE06 traps a hole with no defect, about 0.11 eV from its band's edge. So a defect binds one only by as much as its level is deeper than that.", "Some of these results are doubtful; see the notes after them."], "band_gap_eV": {"HSE06": 5.72, "DD-r²SCAN": 6.58, "HISS": 6.58, "r²SCAN": 4.59}, "level_above_valence_band_eV": {"HSE06": 0.5, "DD-r²SCAN": 1.0, "HISS": 1.05, "r²SCAN": -0.13}, "distance_between_the_minima_u½Å": {"HSE06": 3.3, "DD-r²SCAN": 3.42, "HISS": 3.49, "r²SCAN": 2.69}, "longest_move_of_an_atom_Å": {"HSE06": 0.24, "DD-r²SCAN": 0.26, "HISS": 0.29, "r²SCAN": 0.17}, "part_of_each_relaxation_energy_from_ions_beyond_the_cell_eV": 0.28, "states": [{"charge": 2, "net_spin_μB": 1, "structure_in_HSE06": "One Al lies 0.45 Å from a 7-fold site of Hf, with 5 O at 1.76 to 2.05 Å. One W lies on a 7-fold site of Hf, with 7 O at 1.86 to 2.18 Å. Those two atoms are 3.83 Å apart.", "relaxation_is_a_rough_one_from_an_extended_curve_in": "HSE06, DD-r²SCAN, HISS and r²SCAN", "relaxation_energy_eV": {"HSE06": 1.09, "DD-r²SCAN": 1.35, "HISS": 1.57, "r²SCAN": 0.83}, "phonon_energy_meV": {"HSE06": 28, "DD-r²SCAN": 30, "HISS": 31, "r²SCAN": 21}, "Huang_Rhys_factor": {"HSE06": 32.0, "DD-r²SCAN": 39.0, "HISS": 45.0, "r²SCAN": 29.0}}, {"charge": 1, "net_spin_μB": 0, "structure_in_HSE06": "One Al lies 0.33 Å from a 7-fold site of Hf, with 5 O at 1.78 to 2.15 Å. One W lies on a 7-fold site of Hf, with 7 O at 1.87 to 2.18 Å. Those two atoms are 3.73 Å apart.", "relaxation_energy_eV": {"HSE06": 1.46, "DD-r²SCAN": 1.54, "HISS": 1.63, "r²SCAN": 1.08}, "phonon_energy_meV": {"HSE06": 31, "DD-r²SCAN": 32, "HISS": 32, "r²SCAN": 31}, "Huang_Rhys_factor": {"HSE06": 41.0, "DD-r²SCAN": 43.0, "HISS": 45.0, "r²SCAN": 29.0}}], "electron_capture": {"reaction": "Al_Hf–W_Hf(+2) + e⁻ → Al_Hf–W_Hf(+1)", "centre": "attractive", "energy_released_eV": {"HSE06": 5.22, "DD-r²SCAN": 5.58, "HISS": 5.53, "r²SCAN": 4.72}, "barrier_rests_on_an_extended_curve_in": "r²SCAN", "barrier_on_the_curves_eV": {"HSE06": "over 2.5", "DD-r²SCAN": "over 2.5", "HISS": "over 2.5", "r²SCAN": "over 2.5"}, "Marcus's_barrier_eV": {"HSE06": "over 2.5", "DD-r²SCAN": "over 2.5", "HISS": 2.42, "r²SCAN": "over 2.5"}, "emitted_light_eV": {"HSE06": 3.77, "DD-r²SCAN": 4.03, "HISS": 3.9, "r²SCAN": 3.64}, "its_width_at_0_K_eV": {"HSE06": 0.57, "DD-r²SCAN": 0.57, "HISS": 0.58, "r²SCAN": 0.56}, "doubts_on_the_cross_section": "In HSE06 the capture releases over three times its relaxation energy, where one vibration gives far too little, and other routes usually take over. The coupling along the line is very weak, as it is where symmetry forbids it, so other vibrations, or a band just past the edge, may carry the capture. An attractive centre often captures much faster through its hydrogen-like states.", "direct_multiphonon_cross_section_at_300_K_cm²": {"HSE06": "under 1e-24", "DD-r²SCAN": "under 1e-24", "HISS": "under 1e-24", "r²SCAN": "under 1e-24"}, "in_HSE06": {"coupling_eV_per_u½Å": 0.0007, "coupling_taken_at": "Al_Hf–W_Hf(+2)", "Sommerfeld_factor_at_300_K": 21.0}}, "hole_capture": {"reaction": "Al_Hf–W_Hf(+1) + h⁺ → Al_Hf–W_Hf(+2)", "centre": "repulsive", "energy_released_eV": {"HSE06": 0.5, "DD-r²SCAN": 1.0, "HISS": 1.05, "r²SCAN": -0.13}, "barrier_rests_on_an_extended_curve_in": "DD-r²SCAN, HISS and r²SCAN", "barrier_on_the_curves_eV": {"DD-r²SCAN": 0.03, "HISS": 0.05}, "Marcus's_barrier_eV": {"HSE06": 0.12, "DD-r²SCAN": 0.03, "HISS": 0.05, "r²SCAN": 0.31}, "absorbed_light_that_frees_the_carrier_eV": {"HSE06": 1.95, "DD-r²SCAN": 2.55, "HISS": 2.67, "r²SCAN": 0.95}, "direct_multiphonon_cross_section_at_300_K_cm²": {"HSE06": 3.3e-18, "DD-r²SCAN": 6.8e-17, "HISS": 2.8e-17, "r²SCAN": 1.1e-21}, "its_range_among_the_hybrids_in_decades": 1.3, "in_HSE06": {"coupling_eV_per_u½Å": 0.056, "coupling_taken_at": "Al_Hf–W_Hf(+2)", "Sommerfeld_factor_at_300_K": 0.0014, "coefficient_at_300_K_cm³_per_s": 2.2e-11, "cross_section_cm²": {"150 K": 9.5e-20, "450 K": 1.9e-17}, "its_activation_energy_near_300_K_eV": 0.12}}, "agreement_between_methods": {"the_level_lies": {"in the gap's lower half": "HSE06, DD-r²SCAN and HISS", "outside the gap": "r²SCAN"}, "the_lower_barrier_on_the_curves_is": {"the hole's": "HSE06, DD-r²SCAN, HISS and r²SCAN"}, "the_electron's_capture_is": {"inverted": "HSE06, DD-r²SCAN, HISS and r²SCAN"}, "the_hole's_capture_is": {"not inverted": "HSE06, DD-r²SCAN, HISS and r²SCAN"}, "range_of_λ_among_the_hybrids_as_percent_of_its_mean": 22}, "atoms_in_HSE06": {"orbital_that_takes_the_carrier": "By Löwdin's projections at x = 0.5 and one k-point, which can make like atoms differ, it has 63% on O10 (mostly p), 9% on O4 (mostly p) and 8% on O13 (mostly p), and 4% on the half of the atoms that is furthest from the defect.", "bonds_and_near_distances_that_change_most_Å_from_+2_to_+1": ["O7–Al1 1.917 → 2.147", "Hf2–O10 2.330 → 2.132", "Hf1–O10 2.250 → 2.096", "O10–Al1 2.053 → 1.903", "Hf2–O14 2.198 → 2.303", "Hf2–O15 2.096 → 2.198"], "columns": "atom | place at x = 0, in Å from the defect's middle | move to x = 1, in Å | moments at x = 0 and 1, in μB | Bader charges likewise", "nearest_atoms": ["Al1 | 1.19 -1.48 0.29 | 0.09 0.20 -0.09 | 0.01 0.00 | 2.59 2.58", "W1 | -1.19 1.48 -0.29 | 0.01 0.00 0.00 | 0.00 0.00 | 3.25 3.25", "O1 | 2.74 -2.29 0.47 | 0.02 0.05 -0.02 | 0.01 0.00 | -1.47 -1.47", "O2 | -0.74 0.19 0.99 | 0.03 0.00 -0.01 | 0.00 0.00 | -1.24 -1.25", "O3 | 0.40 -2.36 -1.18 | 0.01 0.06 -0.01 | 0.00 0.00 | -1.50 -1.50", "O4 | 1.68 -0.44 1.80 | 0.00 -0.04 0.10 | 0.08 0.00 | -1.42 -1.45", "O5 | -2.30 2.88 0.36 | 0.00 0.00 0.01 | 0.00 0.00 | -1.24 -1.25", "O6 | -2.80 0.49 -0.55 | -0.01 0.01 0.01 | 0.00 0.00 | -1.24 -1.25", "O7 | -0.01 -2.56 1.33 | -0.01 -0.01 0.00 | 0.00 0.00 | -1.49 -1.45", "O8 | -0.33 0.21 -1.58 | -0.04 0.01 -0.01 | 0.00 0.00 | -1.30 -1.30", "O9 | 0.28 2.56 -1.17 | -0.03 0.02 0.00 | 0.00 0.00 | -1.33 -1.32", "O10 | 2.13 0.11 -0.61 | -0.04 0.14 0.01 | 0.78 0.00 | -0.91 -1.47", "O11 | -1.96 2.21 -2.10 | -0.02 0.01 0.00 | 0.00 0.00 | -1.31 -1.31", "O12 | -0.09 2.52 1.28 | 0.00 0.00 0.01 | 0.00 0.00 | -1.35 -1.35", "Hf1 | 1.38 1.08 -2.50 | 0.05 -0.07 0.06 | 0.00 0.00 | 2.77 2.77", "O13 | 2.62 -0.41 -3.13 | 0.04 0.00 -0.10 | 0.07 0.00 | -1.32 -1.35", "Hf2 | 3.97 1.51 -0.29 | -0.14 -0.07 -0.01 | 0.00 0.00 | 2.77 2.78", "O14 | 5.05 2.54 1.32 | -0.02 -0.01 0.01 | 0.00 0.00 | -1.40 -1.41", "O15 | 5.47 2.60 -1.27 | -0.03 -0.02 0.00 | 0.00 0.00 | -1.40 -1.41"]}, "curves_in_HSE06": {"columns": "x | Q in u½Å | the cell's energy in eV above its own minimum, of Al_Hf–W_Hf(+2) | of Al_Hf–W_Hf(+1). Brackets mark a point that the curve leaves out, as one charge's electrons are changing their state there or before it, and a dash one that wasn't obtained.", "points": ["-1.45 | -4.77 | 2.627 | 6.799", "-1.09 | -3.59 | 1.419 | 4.957", "-0.73 | -2.41 | 0.614 | 3.421", "-0.37 | -1.24 | 0.155 | 2.179", "0.00 | 0.00 | 0.000 | 1.175", "0.25 | 0.83 | 0.064 | 0.672", "0.50 | 1.65 | 0.242 | 0.304", "0.75 | 2.48 | 0.488 | 0.078", "1.00 | 3.30 | (0.664) | 0.000", "1.34 | 4.42 | (0.836) | 0.150", "1.67 | 5.51 | (1.279) | 0.614", "2.00 | 6.60 | – | 1.416", "2.33 | 7.69 | – | 2.619"]}, "host_crystal": {"primitive_cell_Å": ["5.1136 0.0000 -0.0068", "0.0000 5.1816 0.0000", "-0.8647 0.0000 5.2237"], "supercell_matrix": [[-1, 2, -1], [1, 2, 1], [2, -1, -1]], "nearest_image_Å": 12.4, "means_over_directions_in_r²SCAN": {"optical_permittivity": 4.55, "static_permittivity": 17.6, "mean_longitudinal_optical_phonon_meV": 83}, "masses_of_one_band_and_valley_in_HSE06": {"electron": {"density_of_states": 1.6, "harmonic_mean": 1.3}, "hole": {"density_of_states": 3.1, "harmonic_mean": 2.7}}}, "notes_on_the_results": {"notes_with_values_in_HSE06_unless_they_name_another_method": ["The search for starts, in HSE06 or r²SCAN, met a state well under its own lowest Al_Hf–W_Hf(+2), at this charge or another, in which the host had rearranged further or another defect had formed. That state wasn't taken as a start.", "This Al_Hf–W_Hf(+1) lies 0.07 eV above the lowest that was found at that charge, and so is metastable. The level between the two charges' lowest states is at 0.42 eV from the valence band's edge.", "In r²SCAN the level lies outside the gap, so one of the two charges would give up its carrier to a band.", "With no defect, this host traps two holes in HSE06 as an O–O bond, and this level is little deeper than that, if at all. "]}, "run_times": ["HSE06 relaxation and search for lower electronic states in our DFT code, 4 runs (144 atoms): 31 to 58 s each on one H100.", "HSE06 in our DFT code: both charges' relaxations, the points of both curves, and the searches for lower electronic states (144 atoms): 230 s on one H100.", "HSE06 relaxation of the perfect supercell, and band edges in the primitive cell, in our DFT code (144 atoms): 19 s on one H200.", "HSE06 electron–phonon couplings with the band edges in our DFT code (144 atoms): 124 s on one H100.", "DD-r²SCAN in our DFT code: both charges' relaxations, the points of both curves, and the searches for lower electronic states (144 atoms): 371 s on one H100.", "DD-r²SCAN relaxation of the perfect supercell, and band edges in the primitive cell, in our DFT code (144 atoms): 17 s on one H200.", "HISS in our DFT code: both charges' relaxations, the points of both curves, and the searches for lower electronic states (144 atoms): 305 s on one H100.", "HISS relaxation of the perfect supercell, and band edges in the primitive cell, in our DFT code (144 atoms): 49 s on one H200.", "r²SCAN in our DFT code: both charges' relaxations, the points of both curves, and the searches for lower electronic states (144 atoms): 1,238 s on 32 vCPUs (AMD EPYC 9755).", "r²SCAN relaxation of the perfect supercell, and band edges in the primitive cell, in our DFT code (144 atoms): 20 s on 32 vCPUs (AMD EPYC)."]}